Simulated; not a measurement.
{"formula": "TiMnRu2", "space_group": "Fm-3m", "property": "orbital make-up of the electronic states", "method": {"name": "r²SCAN, with Löwdin's projections of the states", "program": "our DFT code", "known_error": "In our tests on 61 crystals, our DFT code and VASP agreed within 0.05 eV on a centre and 1 point on a share nine times in ten, but another choice of orbitals often changes a share by 10 to 60% of itself, and typically moves a centre by 0.1 eV, or by 0.3 for an early metal's d and 0.7 for a metal's p."}, "notes": ["Our DFT code projects the states on free atoms' orbitals, made orthogonal by Löwdin's method, and our own script averages over energy, so counts and shares are approximate.", "A shell's centre is the mean energy of the middle 80% of its filled states, over all its element's atoms, and its marks are the means around their 10% and 90% points. Its count includes its share of the bonds, so a formally empty shell has one too.", "Energies are from the Fermi level, and states are counted down to −12 eV, or −17 for Ti 3d. A shell may have gaps between its marks, so its centre is a mean and needn't be a level. Weight in a distant band can pull a mark far out, and the centre too.", "Densities of states are of both spins, and are converged to about 5%, except beside narrow peaks and in dips. Those at the Fermi level are averaged over about 0.1 eV, so beside a steep edge they take in its tail.", "The rest of the states lies in shells that aren't named, such as most elements' outer s, or in no orbital, as between the atoms. Most metals' empty p shells aren't projected on, so their neighbours' counts and shares take in part of that weight.", "The remaining notes are on the crystal's structure and ground state.", "r²SCAN can give a metal moments that are too large, or that the real one lacks, and can choose the wrong order."], "caution": "The crystal's structure or ground state is in some doubt; see the notes after the results.", "values": {"filled_shells": {"Ti 3d": {"electrons_per_atom": 2.7, "centre_eV": -2.49, "lower_mark_eV": -4.5, "upper_mark_eV": -0.7}, "Mn 3d": {"electrons_per_atom": 5.5, "centre_eV": -2.78, "lower_mark_eV": -4.5, "upper_mark_eV": -0.8}, "Ru 4d": {"electrons_per_atom": 7.5, "centre_eV": -2.57, "lower_mark_eV": -4.5, "upper_mark_eV": -0.8}}, "states_at_the_fermi_level_per_eV_per_atom": 0.7, "mean_states_per_eV_per_atom_in_ranges_from_the_fermi_level": {"−1.5 to 0 eV": 1.08, "−0.3 to 0 eV": 0.61, "0 to 0.3 eV": 0.7, "0 to 1.5 eV": 0.5}, "shares_at_the_fermi_level_percent": {"Ru 4d": 48, "Ti 3d": 18, "Mn 3d": 17, "the rest": 17}, "states_at_the_fermi_level_per_eV_per_atom_of_its_element": {"Ti 3d": 0.49, "Mn 3d": 0.48, "Ru 4d": 0.67}}, "structure": {"cell": {"a": 6.07}, "sites": [["Ti", "4a", 0, 0, 0], ["Mn", "4b", 0.5, 0.5, 0.5], ["Ru", "8c", 0.25, 0.25, 0.25]], "relaxed_in": "r²SCAN", "starting_structure": "a calculated one from the Alexandria database"}, "ground_state": {"method": "r²SCAN", "program": "our DFT code", "energy_above_hull_meV_per_atom": 32, "magnetic_order": "antiferromagnetic"}, "notes_on_the_results": {"notes": ["Within 1.5 eV of the Fermi level the density of states, per eV and atom and averaged over about 0.1 eV, is highest (1.51) at the lower end of that range. Within 1.5 eV of the Fermi level it is lowest (0.10) at +0.95 eV.", "The remaining notes are on the crystal's structure and ground state.", "In its magnetic order, a distortion strains the crystal by up to 0.4%, which is averaged out in the structure that is given."]}, "run_times": {"this_property": ["Our DFT code, r²SCAN single point with density of states (8 atoms, 10×10×10 k-mesh, 18×18×18 k-mesh for the density of states, spin-polarised): 54 s on 16 vCPUs (Intel Xeon)."]}}